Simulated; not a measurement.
{"formula": "Y6ScAl2", "space_group": "C2/m", "property": "orbital make-up of the electronic states", "method": {"name": "r²SCAN, with Löwdin's projections of the states", "program": "our DFT code", "known_error": "In our tests on 61 crystals, our DFT code and VASP agreed within 0.05 eV on a centre and 1 point on a share nine times in ten, but another choice of orbitals often changes a share by 10 to 60% of itself, and typically moves a centre by 0.1 eV, or by 0.3 for an early metal's d and 0.7 for a metal's p."}, "notes": ["Our DFT code projects the states on free atoms' orbitals, made orthogonal by Löwdin's method, and our own script averages over energy, so counts and shares are approximate.", "A shell's centre is the mean energy of the middle 80% of its filled states, over all its element's atoms, and its marks are the means around their 10% and 90% points. Its count includes its share of the bonds, so a formally empty shell has one too.", "Energies are from the Fermi level, and states are counted down to −17 eV. A shell may have gaps between its marks, so its centre is a mean and needn't be a level. Weight in a distant band can pull a mark far out, and the centre too.", "Densities of states are of both spins, and are converged to about 5%, except beside narrow peaks and in dips. Those at the Fermi level are averaged over about 0.1 eV, so beside a steep edge they take in its tail.", "The rest of the states lies in shells that aren't named, such as most elements' outer s, or in no orbital, as between the atoms. Most metals' empty p shells aren't projected on, so their neighbours' counts and shares take in part of that weight.", "The d shells of Y and Sc are wide enough to take in part of the neighbours' states, so their weight in the filled states and at the Fermi level can be too high."], "caution": "The crystal's structure or ground state is in some doubt; see the notes after the results.", "structure": {"cell": {"a": 12.497, "b": 3.626, "c": 11.691, "beta": 107.87}, "sites": [["Y", "4i", 0.0296, 0, 0.3293], ["Y", "4i", 0.3103, 0, 0.4021], ["Y", "4i", 0.3224, 0, 0.119], ["Sc", "2a", 0, 0, 0], ["Al", "4i", 0.3549, 0, 0.8165]], "relaxed_in": "r²SCAN", "starting_structure": "a calculated one from the Alexandria database"}, "values": {"filled_shells": {"Y 4d": {"electrons_per_atom": 2.1, "centre_eV": -1.13, "lower_mark_eV": -3.0, "upper_mark_eV": -0.2}, "Sc 3d": {"electrons_per_atom": 1.7, "centre_eV": -1.14, "lower_mark_eV": -3.3, "upper_mark_eV": -0.2}, "Al 3p": {"electrons_per_atom": 2.4, "centre_eV": -1.83, "lower_mark_eV": -3.6, "upper_mark_eV": -0.5}}, "states_at_the_fermi_level_per_eV_per_atom": 0.75, "mean_states_per_eV_per_atom_in_ranges_from_the_fermi_level": {"−1.5 to 0 eV": 0.99, "−0.3 to 0 eV": 0.85, "0 to 0.3 eV": 0.83, "0 to 1.5 eV": 1.16}, "shares_at_the_fermi_level_percent": {"Y 4d": 66, "Sc 3d": 12, "Al 3p": 10, "the rest": 12}, "states_at_the_fermi_level_per_eV_per_atom_of_its_element": {"Y 4d": 0.73, "Sc 3d": 0.81, "Al 3p": 0.34}}, "ground_state": {"method": "r²SCAN", "program": "our DFT code", "energy_above_hull_meV_per_atom": 58, "magnetic_order": "antiferromagnetic", "kind_of_order_is_decided_in_this_method": false}, "notes_on_the_results": {"notes": ["Within 1.5 eV of the Fermi level the density of states, per eV and atom and averaged over about 0.1 eV, is highest (1.44) at +1.05 eV. Within 1.5 eV of the Fermi level it is lowest (0.73) at +0.05 eV.", "The remaining notes are on the crystal's structure and ground state.", "The magnetic order is undecided, since the lowest states are too close to rank with confidence. DFT often gives a metal weak moments that the real one lacks, so this one's may not be real."]}, "run_times": {"this_property": ["Our DFT code, r²SCAN single point with density of states, 2 runs (18 atoms, 10×10×10 k-mesh, 19×19×19 k-mesh for the density of states, spin-polarised): 49 to 99 min each on 16 vCPUs (AMD EPYC)."]}}